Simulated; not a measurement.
{"formula": "C11H8CdClN3S", "space_group": "P-1", "property": "electric field gradients and quadrupole couplings", "method": {"name": "r²SCAN+rVV10", "program": "dft", "known_error": "In our tests on 74 crystals, 83 quadrupole couplings of various elements lay typically 10% from the measured ones, and within 25% four times in five, though small ones can be far off."}, "notes": ["The gradients are for atoms at rest. Vzz is the tensor's principal value of largest size. A coupling is the size of eQVzz/h, for the isotope's tabulated quadrupole moment Q (Stone, IAEA, INDC(NDS)-0833, 2021). A site's number counts its element's sites in the structure's order.", "Our tests had no ²H, and no ¹⁴N in a molecule. Where water or a CH₃, NH₃ or NH₄ group turns, a measured coupling is an average, and can be far smaller.", "The remaining notes are on the crystal's structure and ground state.", "The gap in r²SCAN+rVV10 is typically 20 to 30% too narrow, by our tests."], "caution": "Some of these results are doubtful; see the notes after them.", "structure": {"cell": {"a": 7.56, "b": 9.268, "c": 9.466, "alpha": 104.42, "beta": 105.48, "gamma": 105.06}, "sites": [["Cd", "2i", 0.0216, 0.2917, 0.4163], ["C", "2i", 0.0567, 0.3059, 0.0907], ["C", "2i", 0.1064, 0.8455, 0.9543], ["C", "2i", 0.1085, 0.3643, 0.9798], ["C", "2i", 0.2123, 0.9397, 0.1101], ["C", "2i", 0.2211, 0.0188, 0.4836], ["C", "2i", 0.2723, 0.4999, 0.0287], ["C", "2i", 0.2767, 0.0348, 0.8735], ["C", "2i", 0.3171, 0.5117, 0.2903], ["C", "2i", 0.352, 0.0869, 0.1461], ["C", "2i", 0.3807, 0.5747, 0.1866], ["C", "2i", 0.3835, 0.1365, 0.0255], ["N", "2i", 0.1425, 0.8931, 0.8386], ["N", "2i", 0.1598, 0.3815, 0.244], ["N", "2i", 0.2056, 0.1425, 0.4882], ["H", "2i", 0.0242, 0.3061, 0.8563], ["H", "2i", 0.1859, 0.8996, 0.2028], ["H", "2i", 0.2991, 0.0661, 0.775], ["H", "2i", 0.3116, 0.5435, 0.9411], ["H", "2i", 0.3944, 0.5672, 0.4153], ["H", "2i", 0.4349, 0.1618, 0.2666], ["H", "2i", 0.4903, 0.2512, 0.0497], ["H", "2i", 0.5121, 0.6789, 0.2316], ["S", "2i", 0.2512, 0.8492, 0.477], ["Cl", "2i", 0.2278, 0.547, 0.6512]], "relaxed_in": "r²SCAN+rVV10", "starting_structure": "a measured one from the Crystallography Open Database"}, "values": {"sites": {"Cd": {"Vzz_1e21_V_per_m2": -4.07, "asymmetry": 0.93}, "C1": {"Vzz_1e21_V_per_m2": 2.32, "asymmetry": 0.79}, "C2": {"Vzz_1e21_V_per_m2": 2.46, "asymmetry": 0.76}, "C3": {"Vzz_1e21_V_per_m2": 2.99, "asymmetry": 0.15}, "C4": {"Vzz_1e21_V_per_m2": 3.14, "asymmetry": 0.17}, "C5": {"Vzz_1e21_V_per_m2": -3.29, "asymmetry": 0.05}, "C6": {"Vzz_1e21_V_per_m2": 3.9, "asymmetry": 0.03}, "C7": {"Vzz_1e21_V_per_m2": 3.08, "asymmetry": 0.76}, "C8": {"Vzz_1e21_V_per_m2": 3.3, "asymmetry": 0.73}, "C9": {"Vzz_1e21_V_per_m2": 4.13, "asymmetry": 0.05}, "C10": {"Vzz_1e21_V_per_m2": 3.18, "asymmetry": 0.07}, "C11": {"Vzz_1e21_V_per_m2": 3.07, "asymmetry": 0.08}, "N1": {"Vzz_1e21_V_per_m2": -7.52, "asymmetry": 0.13, "isotope": "14N", "quadrupole_coupling_size_MHz": 3.72, "highest_NQR_line_MHz": 2.91}, "N2": {"Vzz_1e21_V_per_m2": -7.59, "asymmetry": 0.14, "isotope": "14N", "quadrupole_coupling_size_MHz": 3.75, "highest_NQR_line_MHz": 2.94}, "N3": {"Vzz_1e21_V_per_m2": -3.73, "asymmetry": 0.19, "isotope": "14N", "quadrupole_coupling_size_MHz": 1.84, "highest_NQR_line_MHz": 1.47}, "H1": {"Vzz_1e21_V_per_m2": 2.81, "asymmetry": 0.07, "isotope": "2H", "quadrupole_coupling_size_MHz": 0.194, "highest_NQR_line_MHz": 0.149}, "H2": {"Vzz_1e21_V_per_m2": 2.86, "asymmetry": 0.08, "isotope": "2H", "quadrupole_coupling_size_MHz": 0.197, "highest_NQR_line_MHz": 0.152}, "H3": {"Vzz_1e21_V_per_m2": 2.8, "asymmetry": 0.09, "isotope": "2H", "quadrupole_coupling_size_MHz": 0.193, "highest_NQR_line_MHz": 0.149}, "H4": {"Vzz_1e21_V_per_m2": 2.79, "asymmetry": 0.05, "isotope": "2H", "quadrupole_coupling_size_MHz": 0.193, "highest_NQR_line_MHz": 0.147}, "H5": {"Vzz_1e21_V_per_m2": 2.76, "asymmetry": 0.06, "isotope": "2H", "quadrupole_coupling_size_MHz": 0.191, "highest_NQR_line_MHz": 0.146}, "H6": {"Vzz_1e21_V_per_m2": 2.81, "asymmetry": 0.03, "isotope": "2H", "quadrupole_coupling_size_MHz": 0.194, "highest_NQR_line_MHz": 0.147}, "H7": {"Vzz_1e21_V_per_m2": 2.94, "asymmetry": 0.05, "isotope": "2H", "quadrupole_coupling_size_MHz": 0.203, "highest_NQR_line_MHz": 0.155}, "H8": {"Vzz_1e21_V_per_m2": 2.88, "asymmetry": 0.05, "isotope": "2H", "quadrupole_coupling_size_MHz": 0.199, "highest_NQR_line_MHz": 0.152}, "S": {"Vzz_1e21_V_per_m2": 21.3, "asymmetry": 0.22, "isotope": "33S", "quadrupole_coupling_size_MHz": 35.7, "highest_NQR_line_MHz": 18.0}, "Cl": {"Vzz_1e21_V_per_m2": -5.93, "asymmetry": 0.93, "Vzz_axis": "at 89° to its shortest bond (to Cd)", "isotope": "35Cl", "quadrupole_coupling_size_MHz": 11.7, "highest_NQR_line_MHz": 6.64}}}, "ground_state": {"method": "r²SCAN+rVV10", "program": "dft", "energy_above_hull_meV_per_atom": 235, "magnetic_order": "none"}, "notes_on_the_results": {"notes": ["By Löwdin's projections, Cl's p orbital along the axis of Vzz holds 1.96 electrons, and the two across it 1.88 each on average. These counts move charge from anions to cations, so they compare only between sites with like neighbours, and to about 0.03 electron. In our tests an imbalance of under 0.2 electron followed the gradient poorly.", "Where the asymmetry is near 1, Vzz's sign and axis say little.", "The remaining notes are on the crystal's structure and ground state.", "Its volume ends 5% smaller than in the measured structure from which it began. The calculation leaves out thermal and zero-point expansion."]}, "run_times": {"this_property": ["r²SCAN+rVV10 single point with electric field gradients (50 atoms, 80 k-points): 26 s on 16 vCPUs (AMD EPYC).", "r²SCAN+rVV10 single point (50 atoms, 80 k-points): 44 s on 16 vCPUs (AMD EPYC).", "Together these used 19 vCPU-minutes."]}}